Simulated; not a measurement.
{"formula": "SrGaGe3", "space_group": "P2_1/m", "property": "optical response and colour of a metal", "method": {"name": "r²SCAN", "program": "dft", "known_error": "In our tests on 21 metals, its reflectance near 633 nm missed the measured one by 4 percentage points in the median, but by 19 to 28 in copper, TiN and AuAl₂, and in an earlier test by 38 in VN."}, "notes": ["The spectrum is that of independent particles, without local fields or spin–orbit coupling. The free electrons' damping isn't calculated, but taken as 0.1 eV. The transitions between bands are smeared by 0.1 eV, and their lifetimes, which would smooth peaks and dips, are left out.", "A reflectance is a flat surface's at normal incidence, and the colour is that of its mirror reflection in daylight. They and ε are means over polarisations. The film is free-standing and has that mean ε, and the sunlight is AM1.5G. The sphere is far smaller than the wavelength, and a value for a range is a mean over photon energy.", "The lowest plasmon is taken as the first energy at which ε₁ rises through zero with an ε₂ under 2, or under 5 if that zero is sharp. The strongest peak of energy loss can lie far higher. Over 8 eV ε₁ often grazes zero, so the plasmon can be many eV wide, and another zero could have counted. Its energy hasn't been tested against measurement."], "structure": {"cell": {"a": 4.445, "b": 8.439, "c": 6.705, "beta": 107.75}, "sites": [["Sr", "2e", 0.0011, 0.25, 0.5001], ["Ga", "2e", 0.2969, 0.25, 0.0938], ["Ge", "2e", 0.7008, 0.25, 0.8949], ["Ge", "4f", 0.4473, 0.0021, 0.3091]], "relaxed_in": "r²SCAN", "starting_structure": "a calculated one from the Alexandria database"}, "values": {"unscreened_plasma_energy_of_free_electrons_eV": 3.3, "least_unscreened_plasma_energy_over_polarisations_eV": 2.86, "polarisation_of_plasmon_and_onset": "in the direction in which the crystal conducts best", "lowest_plasmon_eV": 14.32, "interband_onset_eV": null, "reflectance_percent": {"450 nm": 48, "550 nm": 46, "633 nm": 44, "650 nm": 44}, "permittivity_at_633_nm": {"ε1": 9.5, "ε2": 17}, "interband_ε2": {"0.5 eV": 3.9, "0.75 eV": 9.5, "1 eV": 11, "1.25 eV": 13, "1.5 eV": 17, "2 eV": 17, "3 eV": 18, "5 eV": 8.5}, "colour_CIELAB": {"L*": 74, "a*": -2, "b*": -2, "C*": 3}, "sunlight_absorbed_by_an_opaque_piece_percent": 54, "daylight_through_a_10_nm_film_percent": 24, "width_of_hyperbolic_range_eV": 0.02, "absorption_of_a_small_sphere_in_water_um2_per_um3": {"400 to 700 nm": 10, "700 to 1350 nm": 5.3}, "mean_interband_ε2_from_800_to_2500_nm": 11}, "ground_state": {"method": "r²SCAN", "program": "dft", "energy_above_hull_meV_per_atom": 103, "magnetic_order": "none"}, "notes_on_the_results": {"notes": ["The free electrons' plasma energy is 3.30 eV (3.8 perpendicular to the bc plane, 3.2 along b and 2.9 along c). The plasmon is given for light polarised in the direction in which the crystal conducts best. That polarisation's ε₁ first rises through zero at 0.99 eV, but with an ε₂ of 10 that is too damped to count as a plasmon. The lowest zero that is sharp, or has little loss, is the plasmon at 14.32 eV.", "Up to 8 eV, the mean ε₂ of the transitions between bands has a local peak of 19 at 2.3 eV. For light polarised in the direction in which the crystal conducts best, the ε₂ of the transitions between bands is already over 1 at 0.3 eV, the lowest energy that is looked at, so no onset is given. A clear window, in which it stays under 1 just above the plasmon, is looked for only where the plasmon lies under 5 eV.", "At 633 nm, by axis, ε is 4.5 + 19i nearly perpendicular to the ab plane, 8.2 + 6.1i at 6° from a and 16 + 27i along b. Depending on the polarisation, the reflectance runs from 29 to 54%, a contrast of 24 points by the unrounded values.", "The absorption of a small sphere of it in water has no strong, clear peak between 0.5 and 5 eV, but rises to 57 μm² per μm³ by 5 eV. The sphere's plasmon needs ε₁ near −3.5 and a small ε₂.", "From 3.31 eV to 4.76 eV, ε₁ is negative for one polarisation and positive for another, and that is the widest of several such stretches. But to count as hyperbolic it has to be larger in size than ε₂ in both, and no such range is 0.05 eV wide. Within that stretch it comes nearest at 3.96 eV, where ε is −7.3 + 16i along b and 1.7 + 10i along a."]}, "run_times": {"this_property": ["r²SCAN single point with independent-particle optics (10 atoms, 240 k-points, 120-point k-mesh for the optics, 143 bands, k·p interpolation between the k-points): 4.7 min on 4 vCPUs (Intel Xeon)."]}}